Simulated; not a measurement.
{"material": "amorphous Ta₀.₉Zr₀.₁O₂.₄₅ on GaN", "family": "amorphous insulators on GaN and silicon carbide", "design": {"channel": "GaN", "host": "Ta", "guest": "Zr", "share": 0.1, "nitrogen": 0}, "what": "one periodic stack of amorphous Ta₀.₉Zr₀.₁O₂.₄₅ and GaN(0001), with two interfaces", "formula": "Ga120Ta26Zr3H18N120O80", "method": "Quenched from the melt with the learned potential PET-MAD, and partly relaxed in r²SCAN with the channel's inner planes held. The barriers use this stack's line-up, HSE06 edges for the channel, and dielectric-dependent PBE0 edges for the vibrating glass. The channel is two mirrored halves, whose backs are capped with hydrogen and face each other across a gap.", "check_against_measurements": {"summary": "Barriers for holes were compared with 18 photoemission values from three groups, mostly of simple oxides on GaN. A change of insulator within one group's values was 0.63 eV off, against 1.03 eV for predicting no change, but among the metal oxides alone it was hardly better than predicting no change. Barriers for electrons failed the same check (1.6 eV off, no better than no change), and oxynitrides, the interface's own dipole and the other properties are unchecked.", "properties": {"barrier for holes": {"bar": "missed, with an error in a change of 0.63 eV, where 0.5 was allowed and predicting no change gives 1.03", "least_change_taken_as_resolved": "0.65 eV"}}, "failed": {"barrier for electrons": "an error in a change of 1.63 eV, against a bar of 0.50 and 1.60 for predicting no change"}}, "known_limit": "Against 12 measured cases on GaN and SiC, ten of this method's conduction edges were within about 0.8 eV, as often high as low. MgO's was about 3 eV too low, and that of an oxide of Al and Ti 1.5 eV too high. So a change in the barrier for electrons between insulators was no better than predicting none.", "caveats": ["By our own rule, a cell is partly crystallised if its cations' strongest Bragg peak is over half a perfect crystal's. Glassy ones have 0.15 to 0.4 of it, and some lie between.", "The hybrid's gaps of these glasses can miss those of real films by about 2 eV either way. Silica's is 9.9 eV against a measured 8.9 (Afanas'ev and Stesmans, 2000), and MgO's barriers on GaN are 2.3 eV for holes and 0.1 for electrons, against a measured 1.2 and 2.8 (Supardan and colleagues, 2019)."], "against_photoemission": "This very pair wasn't compared. In the check's Ta₂O₅ on GaN, the insulator's conduction edge over the channel's valence edge is 0.78 eV above one group's measured value, and the barrier for holes is 0.44 eV above one group's measured value. This design may miss by another amount.", "quench_ps": 13.8, "partly_crystallised": false, "strongest_bragg_peak_of_the_cations": 0.345, "barriers_ev": {"electrons": 1.077, "holes": 1.396}, "r2scan_gap_at_one_k_point_ev": 2.394, "largest_force_left_ev_angstrom": 0.079, "structure_from_learned_potential": {"lattice_angstrom": [[9.567, 5.524, 0.0], [-9.567, 5.524, 0.0], [0.0, 0.0, 44.717]], "sites_fractional": [["Ga", 0.9989, 0.4992, 0.6276], ["Ga", 0.1626, 0.8318, 0.6261], ["Ga", 0.9979, 0.9985, 0.6251], ["Ga", 0.1702, 0.3337, 0.6253], ["Ga", 0.3302, 0.6663, 0.627], ["Ga", 0.3304, 0.1649, 0.6268], ["Ga", 0.4994, 0.5028, 0.6286], ["Ga", 0.6632, 0.8343, 0.63], ["Ga", 0.4959, 0.9968, 0.6265], ["Ga", 0.6649, 0.3307, 0.6269], ["Ga", 0.8312, 0.6691, 0.6284], ["Ga", 0.8308, 0.1668, 0.6281], ["N", 0.1635, 0.6645, 0.6127], ["N", 0.3305, 0.999, 0.6125], ["N", 0.1659, 0.165, 0.6117], ["N", 0.335, 0.5021, 0.6124], ["N", 0.4985, 0.832, 0.6133], ["N", 0.4982, 0.3349, 0.6139], ["N", 0.6652, 0.6691, 0.6139], ["N", 0.829, 0.999, 0.614], ["N", 0.6642, 0.1643, 0.6125], ["N", 0.8308, 0.5008, 0.6143], ["N", 0.9946, 0.831, 0.6118], ["N", 0.0004, 0.332, 0.6132], ["Ga", 0.1664, 0.6661, 0.5694], ["Ga", 0.333, 0.9999, 0.5692], ["Ga", 0.1669, 0.1665, 0.5687], ["Ga", 0.3343, 0.5007, 0.5692], ["Ga", 0.5003, 0.833, 0.5697], ["Ga", 0.4997, 0.334, 0.5698], ["Ga", 0.6666, 0.6674, 0.5702], ["Ga", 0.8319, 0.9995, 0.5699], ["Ga", 0.6665, 0.1663, 0.5693], ["Ga", 0.8331, 0.5007, 0.57], ["Ga", 0.9989, 0.8325, 0.5689], ["Ga", 0.9999, 0.333, 0.5696], ["N", 0.0, 0.5, 0.5551], ["N", 0.1667, 0.8333, 0.5551], ["N", 0.0, 0.0, 0.5551], ["N", 0.1667, 0.3333, 0.5551], ["N", 0.3333, 0.6667, 0.5551], ["N", 0.3333, 0.1667, 0.5551], ["N", 0.5, 0.5, 0.5551], ["N", 0.6667, 0.8333, 0.5551], ["N", 0.5, 0.0, 0.5551], ["N", 0.6667, 0.3333, 0.5551], ["N", 0.8333, 0.6667, 0.5551], ["N", 0.8333, 0.1667, 0.5551], ["Ga", 0.0, 0.5, 0.5113], ["Ga", 0.1667, 0.8333, 0.5113], ["Ga", 0.0, 0.0, 0.5113], ["Ga", 0.1667, 0.3333, 0.5113], ["Ga", 0.3333, 0.6667, 0.5113], ["Ga", 0.3333, 0.1667, 0.5113], ["Ga", 0.5, 0.5, 0.5113], ["Ga", 0.6667, 0.8333, 0.5113], ["Ga", 0.5, 0.0, 0.5113], ["Ga", 0.6667, 0.3333, 0.5113], ["Ga", 0.8333, 0.6667, 0.5113], ["Ga", 0.8333, 0.1667, 0.5113], ["N", 0.1667, 0.6667, 0.497], ["N", 0.3333, 1.0, 0.497], ["N", 0.1667, 0.1667, 0.497], ["N", 0.3333, 0.5, 0.497], ["N", 0.5, 0.8333, 0.497], ["N", 0.5, 0.3333, 0.497], ["N", 0.6667, 0.6667, 0.497], ["N", 0.8333, 1.0, 0.497], ["N", 0.6667, 0.1667, 0.497], ["N", 0.8333, 0.5, 0.497], ["N", 0.0, 0.8333, 0.497], ["N", 1.0, 0.3333, 0.497], ["Ga", 0.1667, 0.6667, 0.4532], ["Ga", 0.3333, 1.0, 0.4532], ["Ga", 0.1667, 0.1667, 0.4532], ["Ga", 0.3333, 0.5, 0.4532], ["Ga", 0.5, 0.8333, 0.4532], ["Ga", 0.5, 0.3333, 0.4532], ["Ga", 0.6667, 0.6667, 0.4532], ["Ga", 0.8333, 1.0, 0.4532], ["Ga", 0.6667, 0.1667, 0.4532], ["Ga", 0.8333, 0.5, 0.4532], ["Ga", 0.0, 0.8333, 0.4532], ["Ga", 1.0, 0.3333, 0.4532], ["N", 0.0, 0.5, 0.4389], ["N", 0.1667, 0.8333, 0.4389], ["N", 0.0, 0.0, 0.4389], ["N", 0.1667, 0.3333, 0.4389], ["N", 0.3333, 0.6667, 0.4389], ["N", 0.3333, 0.1667, 0.4389], ["N", 0.5, 0.5, 0.4389], ["N", 0.6667, 0.8333, 0.4389], ["N", 0.5, 0.0, 0.4389], ["N", 0.6667, 0.3333, 0.4389], ["N", 0.8333, 0.6667, 0.4389], ["N", 0.8333, 0.1667, 0.4389], ["Ga", 0.0, 0.5, 0.3951], ["Ga", 0.1667, 0.8333, 0.3951], ["Ga", 0.0, 0.0, 0.3951], ["Ga", 0.1667, 0.3333, 0.3951], ["Ga", 0.3333, 0.6667, 0.3951], ["Ga", 0.3333, 0.1667, 0.3951], ["Ga", 0.5, 0.5, 0.3951], ["Ga", 0.6667, 0.8333, 0.3951], ["Ga", 0.5, 0.0, 0.3951], ["Ga", 0.6667, 0.3333, 0.3951], ["Ga", 0.8333, 0.6667, 0.3951], ["Ga", 0.8333, 0.1667, 0.3951], ["N", 0.1667, 0.6667, 0.3808], ["N", 0.3333, 1.0, 0.3808], ["N", 0.1667, 0.1667, 0.3808], ["N", 0.3333, 0.5, 0.3808], ["N", 0.5, 0.8333, 0.3808], ["N", 0.5, 0.3333, 0.3808], ["N", 0.6667, 0.6667, 0.3808], ["N", 0.8333, 1.0, 0.3808], ["N", 0.6667, 0.1667, 0.3808], ["N", 0.8333, 0.5, 0.3808], ["N", 0.0, 0.8333, 0.3808], ["N", 1.0, 0.3333, 0.3808], ["H", 0.3333, 1.0, 0.358], ["H", 0.1667, 0.1667, 0.358], ["H", 0.3333, 0.5, 0.358], ["H", 0.5, 0.8333, 0.358], ["H", 0.6667, 0.6667, 0.358], ["H", 0.6667, 0.1667, 0.358], ["H", 0.8333, 0.5, 0.358], ["H", 0.0, 0.8333, 0.358], ["H", 1.0, 0.3333, 0.358], ["Ga", 0.9988, 0.5016, 0.9997], ["Ga", 0.1656, 0.8351, 0.0024], ["Ga", 0.9955, 0.0006, 0.9985], ["Ga", 0.1689, 0.339, 0.9975], ["Ga", 0.33, 0.667, 0.0016], ["Ga", 0.3388, 0.1732, 0.0017], ["Ga", 0.4988, 0.5041, 0.9998], ["Ga", 0.6617, 0.838, 0.0005], ["Ga", 0.4994, 0.0017, 0.0004], ["Ga", 0.6693, 0.3365, 0.9997], ["Ga", 0.8312, 0.6649, 0.9986], ["Ga", 0.8364, 0.1721, 0.9986], ["N", 0.1629, 0.6659, 0.0155], ["N", 0.3332, 0.0029, 0.015], ["N", 0.1656, 0.1688, 0.012], ["N", 0.3313, 0.5004, 0.0148], ["N", 0.4943, 0.8342, 0.0156], ["N", 0.5064, 0.3428, 0.0153], ["N", 0.6675, 0.6721, 0.013], ["N", 0.8321, 0.0039, 0.0137], ["N", 0.6685, 0.1684, 0.0139], ["N", 0.8343, 0.5019, 0.0145], ["N", 0.9957, 0.8348, 0.0133], ["N", 0.0026, 0.3367, 0.0138], ["Ga", 0.1659, 0.6657, 0.0585], ["Ga", 0.3338, 0.0003, 0.0584], ["Ga", 0.1661, 0.1673, 0.0571], ["Ga", 0.3327, 0.4994, 0.058], ["Ga", 0.4991, 0.8334, 0.0585], ["Ga", 0.5018, 0.3354, 0.0583], ["Ga", 0.6669, 0.6672, 0.0573], ["Ga", 0.8333, 0.001, 0.0575], ["Ga", 0.6675, 0.1671, 0.0576], ["Ga", 0.8337, 0.5002, 0.0579], ["Ga", 0.9986, 0.8333, 0.0576], ["Ga", 0.0008, 0.334, 0.0574], ["N", 0.0, 0.5, 0.0724], ["N", 0.1667, 0.8333, 0.0724], ["N", 0.0, 0.0, 0.0724], ["N", 0.1667, 0.3333, 0.0724], ["N", 0.3333, 0.6667, 0.0724], ["N", 0.3333, 0.1667, 0.0724], ["N", 0.5, 0.5, 0.0724], ["N", 0.6667, 0.8333, 0.0724], ["N", 0.5, 0.0, 0.0724], ["N", 0.6667, 0.3333, 0.0724], ["N", 0.8333, 0.6667, 0.0724], ["N", 0.8333, 0.1667, 0.0724], ["Ga", 0.0, 0.5, 0.1162], ["Ga", 0.1667, 0.8333, 0.1162], ["Ga", 0.0, 0.0, 0.1162], ["Ga", 0.1667, 0.3333, 0.1162], ["Ga", 0.3333, 0.6667, 0.1162], ["Ga", 0.3333, 0.1667, 0.1162], ["Ga", 0.5, 0.5, 0.1162], ["Ga", 0.6667, 0.8333, 0.1162], ["Ga", 0.5, 0.0, 0.1162], ["Ga", 0.6667, 0.3333, 0.1162], ["Ga", 0.8333, 0.6667, 0.1162], ["Ga", 0.8333, 0.1667, 0.1162], ["N", 0.1667, 0.6667, 0.1305], ["N", 0.3333, 1.0, 0.1305], ["N", 0.1667, 0.1667, 0.1305], ["N", 0.3333, 0.5, 0.1305], ["N", 0.5, 0.8333, 0.1305], ["N", 0.5, 0.3333, 0.1305], ["N", 0.6667, 0.6667, 0.1305], ["N", 0.8333, 1.0, 0.1305], ["N", 0.6667, 0.1667, 0.1305], ["N", 0.8333, 0.5, 0.1305], ["N", 0.0, 0.8333, 0.1305], ["N", 1.0, 0.3333, 0.1305], ["Ga", 0.1667, 0.6667, 0.1742], ["Ga", 0.3333, 1.0, 0.1742], ["Ga", 0.1667, 0.1667, 0.1742], ["Ga", 0.3333, 0.5, 0.1742], ["Ga", 0.5, 0.8333, 0.1742], ["Ga", 0.5, 0.3333, 0.1742], ["Ga", 0.6667, 0.6667, 0.1742], ["Ga", 0.8333, 1.0, 0.1742], ["Ga", 0.6667, 0.1667, 0.1742], ["Ga", 0.8333, 0.5, 0.1742], ["Ga", 0.0, 0.8333, 0.1742], ["Ga", 1.0, 0.3333, 0.1742], ["N", 0.0, 0.5, 0.1886], ["N", 0.1667, 0.8333, 0.1886], ["N", 0.0, 0.0, 0.1886], ["N", 0.1667, 0.3333, 0.1886], ["N", 0.3333, 0.6667, 0.1886], ["N", 0.3333, 0.1667, 0.1886], ["N", 0.5, 0.5, 0.1886], ["N", 0.6667, 0.8333, 0.1886], ["N", 0.5, 0.0, 0.1886], ["N", 0.6667, 0.3333, 0.1886], ["N", 0.8333, 0.6667, 0.1886], ["N", 0.8333, 0.1667, 0.1886], ["Ga", 0.0, 0.5, 0.2323], ["Ga", 0.1667, 0.8333, 0.2323], ["Ga", 0.0, 0.0, 0.2323], ["Ga", 0.1667, 0.3333, 0.2323], ["Ga", 0.3333, 0.6667, 0.2323], ["Ga", 0.3333, 0.1667, 0.2323], ["Ga", 0.5, 0.5, 0.2323], ["Ga", 0.6667, 0.8333, 0.2323], ["Ga", 0.5, 0.0, 0.2323], ["Ga", 0.6667, 0.3333, 0.2323], ["Ga", 0.8333, 0.6667, 0.2323], ["Ga", 0.8333, 0.1667, 0.2323], ["N", 0.1667, 0.6667, 0.2466], ["N", 0.3333, 1.0, 0.2466], ["N", 0.1667, 0.1667, 0.2466], ["N", 0.3333, 0.5, 0.2466], ["N", 0.5, 0.8333, 0.2466], ["N", 0.5, 0.3333, 0.2466], ["N", 0.6667, 0.6667, 0.2466], ["N", 0.8333, 1.0, 0.2466], ["N", 0.6667, 0.1667, 0.2466], ["N", 0.8333, 0.5, 0.2466], ["N", 0.0, 0.8333, 0.2466], ["N", 1.0, 0.3333, 0.2466], ["H", 0.3333, 1.0, 0.2694], ["H", 0.1667, 0.1667, 0.2694], ["H", 0.3333, 0.5, 0.2694], ["H", 0.5, 0.8333, 0.2694], ["H", 0.6667, 0.6667, 0.2694], ["H", 0.6667, 0.1667, 0.2694], ["H", 0.8333, 0.5, 0.2694], ["H", 0.0, 0.8333, 0.2694], ["H", 1.0, 0.3333, 0.2694], ["O", 0.3301, 0.8299, 0.9138], ["O", 0.7842, 0.601, 0.8959], ["O", 0.9568, 0.5727, 0.8551], ["Ta", 0.1833, 0.709, 0.7524], ["Zr", 0.524, 0.8858, 0.7043], ["Zr", 0.0153, 0.8185, 0.6974], ["O", 0.5864, 0.5778, 0.8474], ["O", 0.3565, 0.9885, 0.8125], ["Ta", 0.8001, 0.094, 0.8293], ["Ta", 0.1944, 0.2716, 0.8302], ["O", 0.4778, 0.9878, 0.6677], ["O", 0.4714, 0.5146, 0.7736], ["O", 0.962, 0.9897, 0.9572], ["O", 0.4056, 0.3459, 0.8251], ["O", 0.4981, 0.6767, 0.7151], ["O", 0.6879, 0.9402, 0.7355], ["O", 0.8212, 0.0411, 0.7899], ["O", 0.8376, 0.3342, 0.8139], ["O", 0.1767, 0.5165, 0.9136], ["Ta", 0.855, 0.3909, 0.7714], ["Ta", 0.817, 0.379, 0.8561], ["O", 0.0223, 0.0856, 0.7561], ["O", 0.324, 0.652, 0.6678], ["Ta", 0.3422, 0.5612, 0.7925], ["Ta", 0.8264, 0.9338, 0.7574], ["Ta", 0.4969, 0.1631, 0.6904], ["O", 0.5103, 0.7339, 0.8113], ["O", 0.8811, 0.2095, 0.9577], ["O", 0.6411, 0.2933, 0.6675], ["O", 0.6497, 0.8328, 0.6722], ["O", 0.2714, 0.3204, 0.7224], ["O", 0.2252, 0.5382, 0.7592], ["Ta", 0.9128, 0.0101, 0.9189], ["Ta", 0.5479, 0.8991, 0.9284], ["Ta", 0.8002, 0.4972, 0.928], ["O", 0.3387, 0.7912, 0.7274], ["O", 0.8358, 0.8189, 0.7212], ["O", 0.056, 0.6944, 0.7229], ["Ta", 0.9302, 0.3286, 0.6959], ["Ta", 0.509, 0.1841, 0.9351], ["O", 0.3082, 0.6588, 0.9603], ["O", 0.4183, 0.451, 0.8983], ["O", 0.4701, 0.5177, 0.9597], ["O", 0.1531, 0.0133, 0.7145], ["O", 0.2156, 0.3278, 0.7844], ["O", 0.9961, 0.4997, 0.9566], ["O", 0.4239, 0.1638, 0.863], ["O", 0.384, 0.2053, 0.7696], ["O", 0.5996, 0.3512, 0.9105], ["Ta", 0.3541, 0.9921, 0.8822], ["O", 0.9532, 0.2921, 0.7646], ["O", 0.005, 0.186, 0.7078], ["O", 0.1254, 0.814, 0.6653], ["O", 0.326, 0.0758, 0.9159], ["O", 0.5445, 0.0608, 0.9052], ["O", 0.808, 0.6161, 0.9584], ["Ta", 0.1098, 0.2885, 0.7488], ["O", 0.2504, 0.259, 0.868], ["O", 0.0094, 0.1996, 0.9067], ["O", 0.7295, 0.9661, 0.9103], ["O", 0.8252, 0.1808, 0.6689], ["O", 0.8713, 0.7593, 0.8413], ["O", 0.8268, 0.353, 0.7265], ["O", 0.6796, 0.3972, 0.7722], ["Ta", 0.178, 0.6928, 0.9353], ["O", 0.5122, 0.5326, 0.6703], ["O", 0.0239, 0.0126, 0.666], ["O", 0.1735, 0.3675, 0.9553], ["Zr", 0.3213, 0.5136, 0.6948], ["O", 0.2137, 0.332, 0.6656], ["O", 0.4788, 0.7115, 0.9145], ["O", 0.9984, 0.5659, 0.7739], ["O", 0.1534, 0.0856, 0.814], ["O", 0.4905, 0.284, 0.7186], ["Ta", 0.2585, 0.0426, 0.7885], ["O", 0.6273, 0.8662, 0.9619], ["O", 0.2503, 0.4768, 0.8279], ["O", 0.6581, 0.3833, 0.8525], ["O", 0.9985, 0.2023, 0.8347], ["O", 0.6145, 0.0398, 0.811], ["O", 0.3292, 0.1548, 0.6693], ["O", 0.8753, 0.3839, 0.9037], ["Ta", 0.1534, 0.1553, 0.6918], ["O", 0.0134, 0.66, 0.9131], ["O", 0.1182, 0.4353, 0.713], ["O", 0.7376, 0.9131, 0.8451], ["O", 0.4021, 0.2081, 0.9636], ["Ta", 0.4685, 0.3649, 0.8642], ["O", 0.5448, 0.0705, 0.7192], ["O", 0.5103, 0.021, 0.9588], ["Ta", 0.6647, 0.6801, 0.6969], ["Ta", 0.9632, 0.7334, 0.8757], ["O", 0.1611, 0.8676, 0.8708], ["O", 0.975, 0.4679, 0.6681], ["Ta", 0.3631, 0.5274, 0.9291], ["O", 0.4233, 0.8767, 0.8586], ["O", 0.8177, 0.6908, 0.6703], ["O", 0.3019, 0.7345, 0.7926], ["O", 0.1624, 0.8097, 0.9622], ["O", 0.6906, 0.3288, 0.9582], ["O", 0.9489, 0.8953, 0.8957], ["O", 0.7676, 0.1868, 0.8618], ["Ta", 0.007, 0.3451, 0.9307], ["Ta", 0.7013, 0.7396, 0.8272], ["O", 0.7585, 0.7765, 0.7852], ["Ta", 0.4497, 0.8778, 0.8186], ["Ta", 0.5272, 0.3942, 0.7539], ["O", 0.6367, 0.5438, 0.7258], ["O", 0.1768, 0.8725, 0.7673]]}, "structure_after_r2scan": {"lattice_angstrom": [[9.567, 5.524, 0.0], [-9.567, 5.524, 0.0], [0.0, 0.0, 44.717]], "sites_fractional": [["Ga", 0.0007, 0.4987, 0.6276], ["Ga", 0.1657, 0.8323, 0.6263], ["Ga", 0.0003, 0.9989, 0.6257], ["Ga", 0.1729, 0.3337, 0.6255], ["Ga", 0.333, 0.6667, 0.6272], ["Ga", 0.3332, 0.1649, 0.6268], ["Ga", 0.5024, 0.5028, 0.6287], ["Ga", 0.6658, 0.8337, 0.63], ["Ga", 0.4989, 0.9965, 0.6261], ["Ga", 0.6668, 0.3298, 0.6272], ["Ga", 0.8336, 0.6688, 0.6284], ["Ga", 0.8338, 0.1669, 0.6281], ["N", 0.1659, 0.6647, 0.613], ["N", 0.3334, 0.9994, 0.6125], ["N", 0.1683, 0.1649, 0.612], ["N", 0.3376, 0.5022, 0.6126], ["N", 0.5013, 0.8317, 0.6132], ["N", 0.5007, 0.3347, 0.6141], ["N", 0.6678, 0.6691, 0.6139], ["N", 0.8319, 0.9989, 0.6142], ["N", 0.6672, 0.1644, 0.6126], ["N", 0.8326, 0.5002, 0.6144], ["N", 0.9976, 0.8316, 0.6123], ["N", 0.0032, 0.3324, 0.6133], ["Ga", 0.1667, 0.6662, 0.5695], ["Ga", 0.3333, 1.0, 0.5691], ["Ga", 0.1671, 0.1664, 0.5688], ["Ga", 0.3346, 0.5008, 0.5693], ["Ga", 0.5007, 0.8329, 0.5696], ["Ga", 0.5001, 0.3341, 0.5699], ["Ga", 0.6669, 0.6674, 0.5701], ["Ga", 0.8323, 0.9995, 0.57], ["Ga", 0.6669, 0.1663, 0.5693], ["Ga", 0.8333, 0.5005, 0.57], ["Ga", 0.9992, 0.8327, 0.5691], ["Ga", 0.0003, 0.3331, 0.5696], ["N", 0.0, 0.5, 0.5551], ["N", 0.1667, 0.8333, 0.5551], ["N", 0.0, 0.0, 0.5551], ["N", 0.1667, 0.3333, 0.5551], ["N", 0.3333, 0.6667, 0.5551], ["N", 0.3333, 0.1667, 0.5551], ["N", 0.5, 0.5, 0.5551], ["N", 0.6667, 0.8333, 0.5551], ["N", 0.5, 0.0, 0.5551], ["N", 0.6667, 0.3333, 0.5551], ["N", 0.8333, 0.6667, 0.5551], ["N", 0.8333, 0.1667, 0.5551], ["Ga", 0.0, 0.5, 0.5113], ["Ga", 0.1667, 0.8333, 0.5113], ["Ga", 0.0, 0.0, 0.5113], ["Ga", 0.1667, 0.3333, 0.5113], ["Ga", 0.3333, 0.6667, 0.5113], ["Ga", 0.3333, 0.1667, 0.5113], ["Ga", 0.5, 0.5, 0.5113], ["Ga", 0.6667, 0.8333, 0.5113], ["Ga", 0.5, 0.0, 0.5113], ["Ga", 0.6667, 0.3333, 0.5113], ["Ga", 0.8333, 0.6667, 0.5113], ["Ga", 0.8333, 0.1667, 0.5113], ["N", 0.1667, 0.6667, 0.497], ["N", 0.3333, 1.0, 0.497], ["N", 0.1667, 0.1667, 0.497], ["N", 0.3333, 0.5, 0.497], ["N", 0.5, 0.8333, 0.497], ["N", 0.5, 0.3333, 0.497], ["N", 0.6667, 0.6667, 0.497], ["N", 0.8333, 1.0, 0.497], ["N", 0.6667, 0.1667, 0.497], ["N", 0.8333, 0.5, 0.497], ["N", 0.0, 0.8333, 0.497], ["N", 1.0, 0.3333, 0.497], ["Ga", 0.1667, 0.6667, 0.4532], ["Ga", 0.3333, 1.0, 0.4532], ["Ga", 0.1667, 0.1667, 0.4532], ["Ga", 0.3333, 0.5, 0.4532], ["Ga", 0.5, 0.8333, 0.4532], ["Ga", 0.5, 0.3333, 0.4532], ["Ga", 0.6667, 0.6667, 0.4532], ["Ga", 0.8333, 1.0, 0.4532], ["Ga", 0.6667, 0.1667, 0.4532], ["Ga", 0.8333, 0.5, 0.4532], ["Ga", 0.0, 0.8333, 0.4532], ["Ga", 1.0, 0.3333, 0.4532], ["N", 0.0, 0.5, 0.4389], ["N", 0.1667, 0.8333, 0.4389], ["N", 0.0, 0.0, 0.4389], ["N", 0.1667, 0.3333, 0.4389], ["N", 0.3333, 0.6667, 0.4389], ["N", 0.3333, 0.1667, 0.4389], ["N", 0.5, 0.5, 0.4389], ["N", 0.6667, 0.8333, 0.4389], ["N", 0.5, 0.0, 0.4389], ["N", 0.6667, 0.3333, 0.4389], ["N", 0.8333, 0.6667, 0.4389], ["N", 0.8333, 0.1667, 0.4389], ["Ga", 0.0, 0.5, 0.3951], ["Ga", 0.1667, 0.8333, 0.3951], ["Ga", 0.0, 0.0, 0.3951], ["Ga", 0.1667, 0.3333, 0.3951], ["Ga", 0.3333, 0.6667, 0.3951], ["Ga", 0.3333, 0.1667, 0.3951], ["Ga", 0.5, 0.5, 0.3951], ["Ga", 0.6667, 0.8333, 0.3951], ["Ga", 0.5, 0.0, 0.3951], ["Ga", 0.6667, 0.3333, 0.3951], ["Ga", 0.8333, 0.6667, 0.3951], ["Ga", 0.8333, 0.1667, 0.3951], ["N", 0.1667, 0.6667, 0.3808], ["N", 0.3333, 1.0, 0.3808], ["N", 0.1667, 0.1667, 0.3808], ["N", 0.3333, 0.5, 0.3808], ["N", 0.5, 0.8333, 0.3808], ["N", 0.5, 0.3333, 0.3808], ["N", 0.6667, 0.6667, 0.3808], ["N", 0.8333, 1.0, 0.3808], ["N", 0.6667, 0.1667, 0.3808], ["N", 0.8333, 0.5, 0.3808], ["N", 0.0, 0.8333, 0.3808], ["N", 1.0, 0.3333, 0.3808], ["H", 0.3333, 1.0, 0.358], ["H", 0.1667, 0.1667, 0.358], ["H", 0.3333, 0.5, 0.358], ["H", 0.5, 0.8333, 0.358], ["H", 0.6667, 0.6667, 0.358], ["H", 0.6667, 0.1667, 0.358], ["H", 0.8333, 0.5, 0.358], ["H", 0.0, 0.8333, 0.358], ["H", 1.0, 0.3333, 0.358], ["Ga", 0.9995, 0.4995, 1.0], ["Ga", 0.1658, 0.8328, 0.0025], ["Ga", 0.995, 0.9983, 0.9985], ["Ga", 0.169, 0.3372, 0.9977], ["Ga", 0.3304, 0.665, 0.0018], ["Ga", 0.3385, 0.1709, 0.0017], ["Ga", 0.4984, 0.502, 0.9997], ["Ga", 0.6622, 0.8363, 0.0007], ["Ga", 0.5, 1.0, 0.0008], ["Ga", 0.6692, 0.3345, 0.9999], ["Ga", 0.8311, 0.6622, 0.9985], ["Ga", 0.8363, 0.1705, 0.999], ["N", 0.1635, 0.6642, 0.0156], ["N", 0.3334, 0.0008, 0.015], ["N", 0.1656, 0.1668, 0.012], ["N", 0.3317, 0.4988, 0.0149], ["N", 0.4949, 0.8327, 0.0156], ["N", 0.5061, 0.3408, 0.0151], ["N", 0.6676, 0.6699, 0.0129], ["N", 0.8322, 0.0023, 0.0139], ["N", 0.6686, 0.1671, 0.0141], ["N", 0.8347, 0.4998, 0.0146], ["N", 0.9958, 0.8326, 0.0133], ["N", 0.0031, 0.335, 0.014], ["Ga", 0.166, 0.6655, 0.0586], ["Ga", 0.3338, 0.0001, 0.0584], ["Ga", 0.1661, 0.1671, 0.0571], ["Ga", 0.3328, 0.4993, 0.0581], ["Ga", 0.4991, 0.8333, 0.0586], ["Ga", 0.5018, 0.3353, 0.0582], ["Ga", 0.6669, 0.6669, 0.0573], ["Ga", 0.8332, 0.0008, 0.0576], ["Ga", 0.6675, 0.167, 0.0578], ["Ga", 0.8337, 0.5, 0.0579], ["Ga", 0.9985, 0.833, 0.0575], ["Ga", 0.0009, 0.3338, 0.0576], ["N", 0.0, 0.5, 0.0724], ["N", 0.1667, 0.8333, 0.0724], ["N", 0.0, 0.0, 0.0724], ["N", 0.1667, 0.3333, 0.0724], ["N", 0.3333, 0.6667, 0.0724], ["N", 0.3333, 0.1667, 0.0724], ["N", 0.5, 0.5, 0.0724], ["N", 0.6667, 0.8333, 0.0724], ["N", 0.5, 0.0, 0.0724], ["N", 0.6667, 0.3333, 0.0724], ["N", 0.8333, 0.6667, 0.0724], ["N", 0.8333, 0.1667, 0.0724], ["Ga", 0.0, 0.5, 0.1162], ["Ga", 0.1667, 0.8333, 0.1162], ["Ga", 0.0, 0.0, 0.1162], ["Ga", 0.1667, 0.3333, 0.1162], ["Ga", 0.3333, 0.6667, 0.1162], ["Ga", 0.3333, 0.1667, 0.1162], ["Ga", 0.5, 0.5, 0.1162], ["Ga", 0.6667, 0.8333, 0.1162], ["Ga", 0.5, 0.0, 0.1162], ["Ga", 0.6667, 0.3333, 0.1162], ["Ga", 0.8333, 0.6667, 0.1162], ["Ga", 0.8333, 0.1667, 0.1162], ["N", 0.1667, 0.6667, 0.1305], ["N", 0.3333, 1.0, 0.1305], ["N", 0.1667, 0.1667, 0.1305], ["N", 0.3333, 0.5, 0.1305], ["N", 0.5, 0.8333, 0.1305], ["N", 0.5, 0.3333, 0.1305], ["N", 0.6667, 0.6667, 0.1305], ["N", 0.8333, 1.0, 0.1305], ["N", 0.6667, 0.1667, 0.1305], ["N", 0.8333, 0.5, 0.1305], ["N", 0.0, 0.8333, 0.1305], ["N", 1.0, 0.3333, 0.1305], ["Ga", 0.1667, 0.6667, 0.1742], ["Ga", 0.3333, 1.0, 0.1742], ["Ga", 0.1667, 0.1667, 0.1742], ["Ga", 0.3333, 0.5, 0.1742], ["Ga", 0.5, 0.8333, 0.1742], ["Ga", 0.5, 0.3333, 0.1742], ["Ga", 0.6667, 0.6667, 0.1742], ["Ga", 0.8333, 1.0, 0.1742], ["Ga", 0.6667, 0.1667, 0.1742], ["Ga", 0.8333, 0.5, 0.1742], ["Ga", 0.0, 0.8333, 0.1742], ["Ga", 1.0, 0.3333, 0.1742], ["N", 0.0, 0.5, 0.1886], ["N", 0.1667, 0.8333, 0.1886], ["N", 0.0, 0.0, 0.1886], ["N", 0.1667, 0.3333, 0.1886], ["N", 0.3333, 0.6667, 0.1886], ["N", 0.3333, 0.1667, 0.1886], ["N", 0.5, 0.5, 0.1886], ["N", 0.6667, 0.8333, 0.1886], ["N", 0.5, 0.0, 0.1886], ["N", 0.6667, 0.3333, 0.1886], ["N", 0.8333, 0.6667, 0.1886], ["N", 0.8333, 0.1667, 0.1886], ["Ga", 0.0, 0.5, 0.2323], ["Ga", 0.1667, 0.8333, 0.2323], ["Ga", 0.0, 0.0, 0.2323], ["Ga", 0.1667, 0.3333, 0.2323], ["Ga", 0.3333, 0.6667, 0.2323], ["Ga", 0.3333, 0.1667, 0.2323], ["Ga", 0.5, 0.5, 0.2323], ["Ga", 0.6667, 0.8333, 0.2323], ["Ga", 0.5, 0.0, 0.2323], ["Ga", 0.6667, 0.3333, 0.2323], ["Ga", 0.8333, 0.6667, 0.2323], ["Ga", 0.8333, 0.1667, 0.2323], ["N", 0.1667, 0.6667, 0.2466], ["N", 0.3333, 1.0, 0.2466], ["N", 0.1667, 0.1667, 0.2466], ["N", 0.3333, 0.5, 0.2466], ["N", 0.5, 0.8333, 0.2466], ["N", 0.5, 0.3333, 0.2466], ["N", 0.6667, 0.6667, 0.2466], ["N", 0.8333, 1.0, 0.2466], ["N", 0.6667, 0.1667, 0.2466], ["N", 0.8333, 0.5, 0.2466], ["N", 0.0, 0.8333, 0.2466], ["N", 1.0, 0.3333, 0.2466], ["H", 0.3333, 1.0, 0.2694], ["H", 0.1667, 0.1667, 0.2694], ["H", 0.3333, 0.5, 0.2694], ["H", 0.5, 0.8333, 0.2694], ["H", 0.6667, 0.6667, 0.2694], ["H", 0.6667, 0.1667, 0.2694], ["H", 0.8333, 0.5, 0.2694], ["H", 0.0, 0.8333, 0.2694], ["H", 1.0, 0.3333, 0.2694], ["O", 0.331, 0.8241, 0.9145], ["O", 0.7836, 0.5945, 0.8959], ["O", 0.9616, 0.5647, 0.8561], ["Ta", 0.1868, 0.6988, 0.7516], ["Zr", 0.5292, 0.8822, 0.7039], ["Zr", 0.0231, 0.8182, 0.6977], ["O", 0.5923, 0.5685, 0.8471], ["O", 0.3591, 0.9773, 0.8126], ["Ta", 0.8037, 0.0821, 0.83], ["Ta", 0.1988, 0.2592, 0.8299], ["O", 0.4834, 0.9856, 0.6673], ["O", 0.4785, 0.5097, 0.7739], ["O", 0.9589, 0.9824, 0.9574], ["O", 0.4109, 0.3366, 0.825], ["O", 0.5072, 0.674, 0.7154], ["O", 0.6955, 0.9393, 0.7344], ["O", 0.8192, 0.0379, 0.7893], ["O", 0.8393, 0.3303, 0.8134], ["O", 0.1768, 0.5095, 0.9139], ["Ta", 0.8586, 0.3868, 0.7709], ["Ta", 0.8227, 0.3722, 0.8553], ["O", 0.0262, 0.0852, 0.7561], ["O", 0.3343, 0.6551, 0.668], ["Ta", 0.3457, 0.551, 0.7934], ["Ta", 0.8328, 0.9346, 0.7572], ["Ta", 0.499, 0.1574, 0.6901], ["O", 0.5136, 0.7239, 0.8127], ["O", 0.8803, 0.2046, 0.9582], ["O", 0.6449, 0.2893, 0.6678], ["O", 0.6555, 0.8301, 0.6722], ["O", 0.2808, 0.3229, 0.7225], ["O", 0.2245, 0.523, 0.7599], ["Ta", 0.9116, 0.0013, 0.9189], ["Ta", 0.5465, 0.8906, 0.9285], ["Ta", 0.7995, 0.4904, 0.9281], ["O", 0.3438, 0.7781, 0.7272], ["O", 0.8423, 0.8155, 0.7211], ["O", 0.0608, 0.6889, 0.7224], ["Ta", 0.9374, 0.3299, 0.6957], ["Ta", 0.5096, 0.1761, 0.9353], ["O", 0.3084, 0.6528, 0.9606], ["O", 0.4182, 0.4427, 0.8979], ["O", 0.4688, 0.5093, 0.9595], ["O", 0.1605, 0.0136, 0.715], ["O", 0.2237, 0.3213, 0.7845], ["O", 0.0002, 0.4954, 0.9573], ["O", 0.426, 0.1546, 0.863], ["O", 0.3965, 0.2002, 0.7702], ["O", 0.5997, 0.3448, 0.911], ["Ta", 0.3548, 0.9832, 0.8822], ["O", 0.959, 0.2897, 0.7648], ["O", 0.0146, 0.1909, 0.7083], ["O", 0.138, 0.821, 0.666], ["O", 0.3281, 0.0683, 0.9159], ["O", 0.5465, 0.0534, 0.9053], ["O", 0.8088, 0.6103, 0.9585], ["Ta", 0.1188, 0.2946, 0.749], ["O", 0.254, 0.2477, 0.8678], ["O", 0.0098, 0.1918, 0.9073], ["O", 0.7284, 0.9575, 0.9103], ["O", 0.8353, 0.1812, 0.6689], ["O", 0.8749, 0.7483, 0.8407], ["O", 0.8311, 0.3507, 0.7264], ["O", 0.6857, 0.3972, 0.7723], ["Ta", 0.1773, 0.6853, 0.9357], ["O", 0.5177, 0.5309, 0.6703], ["O", 0.0291, 0.0144, 0.6667], ["O", 0.1741, 0.3618, 0.9557], ["Zr", 0.331, 0.5152, 0.6946], ["O", 0.2186, 0.3319, 0.6657], ["O", 0.4774, 0.7029, 0.9147], ["O", 0.0034, 0.5611, 0.774], ["O", 0.1609, 0.0748, 0.8133], ["O", 0.4941, 0.2784, 0.7184], ["Ta", 0.267, 0.035, 0.7877], ["O", 0.6259, 0.8566, 0.9617], ["O", 0.2538, 0.4656, 0.8286], ["O", 0.6612, 0.3723, 0.8532], ["O", 0.0031, 0.1893, 0.8338], ["O", 0.615, 0.0279, 0.8143], ["O", 0.3328, 0.1537, 0.6693], ["O", 0.8761, 0.3769, 0.9051], ["Ta", 0.161, 0.1558, 0.6921], ["O", 0.0119, 0.6522, 0.9138], ["O", 0.1263, 0.4399, 0.7126], ["O", 0.7472, 0.9032, 0.8457], ["O", 0.4033, 0.2003, 0.9638], ["Ta", 0.4727, 0.3572, 0.8641], ["O", 0.5423, 0.062, 0.7194], ["O", 0.5129, 0.0159, 0.9592], ["Ta", 0.6732, 0.6784, 0.6972], ["Ta", 0.9628, 0.7252, 0.8761], ["O", 0.1612, 0.8592, 0.8717], ["O", 0.9801, 0.4697, 0.6682], ["Ta", 0.3619, 0.5182, 0.9287], ["O", 0.4179, 0.8605, 0.8595], ["O", 0.826, 0.691, 0.6702], ["O", 0.3067, 0.7213, 0.7922], ["O", 0.1627, 0.803, 0.9625], ["O", 0.6917, 0.324, 0.9586], ["O", 0.9476, 0.8853, 0.8958], ["O", 0.7839, 0.1839, 0.8622], ["Ta", 0.0058, 0.3373, 0.9309], ["Ta", 0.7059, 0.7304, 0.8264], ["O", 0.7667, 0.7749, 0.7847], ["Ta", 0.4488, 0.8648, 0.8197], ["Ta", 0.5323, 0.3896, 0.7536], ["O", 0.6432, 0.5392, 0.7253], ["O", 0.1885, 0.8648, 0.7662]]}, "definitions": "The barrier for holes is the channel's valence edge less the insulator's, and that for electrons is the insulator's conduction edge less the channel's. By our own rule, the glass's valence edge passes over one filled level for every 20 anions, which in oxides usually puts it 0.2 to 0.7 eV under the highest, and with nitrogen can put it further. Its conduction edge passes over up to as many empty levels that are spread over fewer than ten atoms.", "run_times": ["r²SCAN and HSE06 on the channel's crystal (4 atoms): 11 s on 16 vCPUs (Intel Xeon).", "melt, quench and vibrations of the glass with PET-MAD, 6 runs (100 atoms): 765 to 1,054 s each on 4 vCPUs (Intel Xeon).", "r²SCAN relaxation of the glass in the DFT code, 6 runs (100 atoms): 142 to 385 s each on 16 vCPUs (AMD EPYC, Intel Xeon).", "levels of the glass in the DFT code, once with HSE06 and twice with dielectric-dependent PBE0, 6 runs (100 atoms): 244 to 753 s each on 16 vCPUs (AMD EPYC, Intel Xeon).", "melt and quench of the insulator on the channel with PET-MAD, 10 runs (277 atoms): 1,345 to 6,900 s each on 16 vCPUs (AMD EPYC).", "r²SCAN relaxation of the stack in the DFT code, 10 runs (367 atoms): 355 to 1,098 s each on 16 vCPUs (AMD EPYC, Intel Xeon)."]}